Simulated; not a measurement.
{"formula": "Ba(AsF6)F", "space_group": "P-1", "property": "lattice thermal conductivity", "of": {"temperature_K": 600}, "method": {"name": "the phonons' Boltzmann equation with three-phonon, four-phonon and isotope scattering, and wave-like tunnelling between branches, on forces from r²SCAN", "program": "The DFT code, phono3py 4.13 and FourPhonon 1.3, with our own scripts for the force constants", "known_error": "In our tests near 300 K, some in PBEsol, crystals that were too anharmonic for this method or had imaginary modes came out at 0.3 to 4 times the measured value."}, "notes": ["The crystal is taken as perfectly ordered, and any mixing of its elements on one kind of site, as in a solid solution, would usually lower the conductivity, and greatly if their masses differ widely.", "Wavevectors q are in the reciprocal axes of the conventional cell.", "The remaining notes are on the crystal's structure and ground state.", "The gap of a halide in r²SCAN is typically 25 to 35% too narrow, by our tests."], "caution": "Some of these results are doubtful; see the notes after them.", "values": {"conductivity_W_per_m_K": null}, "structure": {"cell": {"a": 4.75, "b": 7.469, "c": 7.633, "alpha": 106.83, "beta": 102.17, "gamma": 90.23}, "sites": [["Ba", "2i", 0.1691, 0.3368, 0.2783], ["As", "2i", 0.3543, 0.1872, 0.7902], ["F", "2i", 0.0882, 0.0642, 0.846], ["F", "2i", 0.1305, 0.1816, 0.5783], ["F", "2i", 0.212, 0.3956, 0.9007], ["F", "2i", 0.2851, 0.5809, 0.5994], ["F", "2i", 0.3776, 0.6884, 0.2565], ["F", "2i", 0.4258, 0.7995, 0.9905], ["F", "2i", 0.4899, 0.977, 0.6895]], "relaxed_in": "r²SCAN", "starting_structure": "a guess, made by putting other elements into another crystal's structure, and relaxing or resizing it with learned potentials"}, "ground_state": {"method": "r²SCAN", "program": "dft", "energy_above_hull_meV_per_atom": 0, "magnetic_order": "none"}, "notes_on_the_results": {"notes": ["The conductivity isn't settled, since at 600 K the calculated widths of its phonons are on average 17.4% of their frequencies, counting none as over 100%, and we trust this perturbation theory only up to 8%. Without four-phonon scattering, whose calculated rates are unsure once they are so high, the mean width would be 3.4%. The fitted force constants give no imaginary phonon.", "The solution itself came to 0.62 W/(m K), as a mean over directions. That and the figures below may be far off, and count as no values. In our tests, crystals that were too anharmonic mostly came out at 0.4 to 0.9 times their measured conductivities, but CuI at 4 times. The force constants were fitted to the forces in 142 randomly displaced supercells, with Born charges found by perturbation theory with r²SCAN.", "By direction, the solution came to 0.81 W/(m K) along a, 0.51 along b and 0.57 along c, and its principal values are 0.51, 0.55 and 0.81. The lowest lies 1° from the normal to a and c.", "The heat capacity is 2.77 MJ/(m³ K). In displacements as large as classical thermal motion's, the cubic forces are 22% of the harmonic ones. The strongest bonds set that figure, which says little of a loosely held atom. Over all the modes, most of which carry little heat, the phonons' widths are on average 17.4% of their frequencies, and would be 3.4% without four-phonon scattering. Four-phonon collisions make 39% of the scattering of those that carry the heat.", "Half of the heat is carried by phonons below 47 cm⁻¹, and nine tenths below 379, in a spectrum that reaches 741 and whose widest gap runs from 413 to 550. Half is carried by free paths of over 1.0 nm, in modes that hold 2.1% of the heat capacity. Half is carried by phonons that are faster than 1.7 km/s, and half by those that live longer than 0.91 ps. These medians follow whichever modes still carry the heat, so more scattering can raise them.", "By frequency, in steps of 50 cm⁻¹ from zero, the shares of the heat are 52, 10, 6, 3, 3, 8, 5 and 9%, with 5% above 400. By branch, counted from the lowest at each wavevector, the first 6 carry 16, 20, 16, 2, 1 and 2%, and the other 48 together 42%.", "These are the 8 modes with the largest shares of the heat on this mesh of 441 wavevectors, each with its number of equivalent wavevectors, its frequency, speed and lifetime, and their joint share: branch 3 at q = (1/9, 0, 0), ×2, 30 cm⁻¹, 3.6 km/s, 2.6 ps, 2.2%; branch 3 at q = (0, 1/7, 0), ×2, 22 cm⁻¹, 3.3 km/s, 3.0 ps, 1.7%; branch 3 at q = (0, 1/7, −1/7), ×2, 29 cm⁻¹, 3.6 km/s, 2.3 ps, 1.6%; branch 3 at q = (1/9, 0, −1/7), ×2, 33 cm⁻¹, 3.4 km/s, 2.2 ps, 1.6%; branch 3 at q = (0, 0, 1/7), ×2, 21 cm⁻¹, 3.2 km/s, 2.6 ps, 1.4%; branch 1 at q = (0, 1/7, 0), ×2, 11 cm⁻¹, 1.9 km/s, 5.5 ps, 1.0%; branch 2 at q = (0, 1/7, 0), ×2, 13 cm⁻¹, 1.9 km/s, 5.2 ps, 1.0%; branch 2 at q = (0, 0, 1/7), ×2, 13 cm⁻¹, 1.9 km/s, 4.7 ps, 0.9%. The modes nearest Γ also stand for the longer waves that the mesh misses, so their shares, and those of the lowest frequencies, depend on the mesh. The four-phonon rates are sampled at random, so the lifetime and share of a mode that is scattered mostly that way can be far off.", "It would be 56% higher without four-phonon scattering, the same with one isotope of each element, and the same by relaxation times, which treat every collision as resisting the flow. Tunnelling between modes gives 63% of it, or 0.39 W/(m K), which is left out of the shares of the heat above. Our own correction for the longest sound waves, which phono3py's mesh samples poorly, gives 4% of the conductivity. In grains of 100 nm, whose walls scatter every phonon, it is 0.62 W/(m K), or 100% as much. That includes 0.39 W/(m K) of tunnelling, which was calculated again with the walls' scattering added to the modes' widths. Of the heat in those grains, tunnelling aside, half is carried below 48 cm⁻¹ and nine tenths below 380, and the lowest three branches carry 51%. With tunnelling, the conductivity within such a grain is 0.80 W/(m K) along a, 0.51 along b and 0.57 along c. Tunnelling isn't calculated again for the mean values without four-phonon scattering and with one isotope of each element, but is held at 0.39 W/(m K).", "By the fitted force constants, the lowest optical mode at Γ is 51 cm⁻¹, moving the atoms mostly along a, with 46% of its kinetic energy on Ba, 39% on F and 15% on As; and the lowest mode of the waves that double the cell, at q = (0, 1/2, 0), is 32 cm⁻¹, with 56% of its kinetic energy on Ba, 29% on F and 14% on As. Under 40 cm⁻¹ the fit can be off by tens of cm⁻¹, and can hide a weak instability. A mode can be low because its atoms are heavy, so these shares needn't show which atom is held most loosely.", "At 600 K its phonons are strongly damped. Heat then also shifts their frequencies, which is left out, and can change the value by a third or more.", "A separate calculation of its harmonic spectrum, by frozen waves, found no imaginary mode at its own wavevectors."]}, "run_times": {"this_property": ["Drawing of randomly displaced supercells: 3 s on 4 vCPUs (AMD EPYC).", "r²SCAN single point, 108 runs: from 4 s (72 atoms, 4 k-points) to 21 s (90 atoms, 2×2×2 k-mesh) on 16 vCPUs, summing to 18 min.", "r²SCAN single point, 38 runs: from 9 s (54 atoms, 4 k-points) to 23 s (90 atoms, 2 k-points) on 4 vCPUs (AMD EPYC), summing to 10 min.", "r²SCAN DFPT permittivity and Born charges with their ground state (18 atoms, 45 k-points, further k-points of its own for the field's response): 26 s on 16 vCPUs (AMD EPYC).", "phono3py and FourPhonon, phonon Boltzmann transport with three-phonon scattering and randomly sampled four-phonon processes, after a fit of force constants to given forces (18 atoms, 441 three-phonon q-points): 15 min on 16 vCPUs (AMD EPYC).", "Together these used 9.5 vCPU-hours."]}}